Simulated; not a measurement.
{"formula": "C12H21ClO3Sn2", "space_group": "P-1", "property": "relaxed structure and formation energy", "method": {"name": "r²SCAN+rVV10", "program": "dft", "known_error": "On molecular and organic crystals with hydrogen in our tests, none with a Hubbard U, it put 14 formation energies 0.1 eV per atom below their measured enthalpies, and made volumes 5% too small, on average. Its competing phases and elements may have used any of our builds. Put on one zero, their energies agreed within 0.13 meV per atom in nine of ten, but about one magnetic run in fifty ended in another state."}, "notes": ["The values with spin–orbit coupling rest on a further run, with no atom moved. All the others leave it out.", "The hull is built from a list of measured and predicted phases of these elements, in the same method. Most of those were relaxed by a learned potential and then loosely by DFT, which in a few left the potential's cell as it was.", "The formation energy leaves out zero-point energy, which matters with so much hydrogen.", "The cohesive energy is relative to free atoms, and not to free molecules.", "An organic compound can lie far above the hull and still keep, since its bonds change only over high barriers.", "The groups are judged by their atoms' distances, and leave out bonds to metals.", "A label such as Sn1 counts that element's sites, in the structure's order.", "Our list of phases has no other structure of this formula, so none was compared.", "In a crystal of molecules, the gap in r²SCAN+rVV10 was typically 35 to 45% narrower than by G₀W₀ in our tests."], "values": {"formation_energy_eV_per_atom": -0.295, "energy_above_hull_meV_per_atom": 150, "cohesive_energy_eV_per_atom": 4.36, "band_gap_eV": 4.47, "gap_is_direct": false, "least_direct_gap_eV": 4.51, "density_g_per_cm3": 2.05, "volume_Å3_per_atom": 10.09, "magnetic_order": "none", "formation_energy_with_spin_orbit_eV_per_atom": -0.295, "band_gap_with_spin_orbit_eV": 4.47, "least_direct_gap_with_spin_orbit_eV": 4.51, "covalent_groups_of_non_metals_per_formula_unit": {"CH3": 4, "C8H9O2": 1}, "dimensions_of_bonding": 0, "is_polar": false, "nearest_neighbours_Å": {"H–C": 1.08, "C–O": 1.24, "Sn–O": 2.04, "Sn–Cl": 2.72}, "neighbours": {"Sn1": "4 O (2 at 2.04 to 2.18 and 2 at 2.81 to 2.87 Å), 2 C at 2.11 and 2.12 Å and 1 Cl at 2.75 Å [1 more C at 2.86 Å]", "Sn2": "3 O (1 at 2.04, 1 at 2.10 and 1 at 2.90 Å), 2 C at 2.12 Å and 1 Cl at 2.72 Å [distorted SnO₂C₂Cl trigonal bipyramid]", "H1, H2, H3, H4, H5, H6, H7, H8, H9, H10, H11, H12, H13, H14, H15, H16, H17, H18, H19, H20 and H21": "1 C at 1.08 to 1.09 Å", "C1, C2, C3 and C7": "3 H at 1.09 Å and 1 Sn at 2.11 to 2.12 Å", "C4": "2 O at 1.24 and 1.29 Å (121° apart) and 1 C at 1.51 Å", "C5 and C6": "1 H at 1.08 Å and 2 C (1 at 1.34 and 1 at 1.51 Å) (C–C–C 107 to 108°)", "C8, C9 and C11": "1 H at 1.09 Å and 3 C at 1.51 to 1.58 Å", "C10 and C12": "2 H at 1.09 Å (109 to 110° apart) and 2 C at 1.53 to 1.56 Å (C–C–C 94 to 103°)", "O1": "3 Sn (2 at 2.04 and 1 at 2.10 Å)", "O2": "1 C at 1.24 Å and 2 Sn at 2.81 and 2.87 Å", "O3": "1 C at 1.29 Å and 2 Sn at 2.18 and 2.90 Å", "Cl": "2 Sn at 2.72 and 2.75 Å (83° apart)"}, "shortest_distances_of_other_pairs_Å": {"Sn–Sn": 3.3}, "lowest_mixture_of_other_formulas": [{"formula": "CH4", "space_group": "I-43m", "share_of_atoms": 0.673, "formation_energy_eV_per_atom": -0.258, "structure_is_from": "the Materials Project"}, {"formula": "C", "share_of_atoms": 0.173}, {"formula": "SnO2", "space_group": "P4_2/mnm", "share_of_atoms": 0.115, "formation_energy_eV_per_atom": -1.953, "structure_is_from": "the Materials Project"}, {"formula": "SnCl2", "space_group": "Pnma", "share_of_atoms": 0.038, "formation_energy_eV_per_atom": -1.218, "structure_is_from": "the Materials Project"}], "energy_above_that_mixture_meV_per_atom": 150}, "structure": {"cell": {"a": 8.951, "b": 9.415, "c": 10.163, "alpha": 111.01, "beta": 96.64, "gamma": 94.8}, "sites": [["Sn", "2i", 0.0386, 0.1965, 0.2215], ["Sn", "2i", 0.1603, 0.476, 0.5819], ["H", "2i", -0.0166, 0.3011, 0.6678], ["H", "2i", 0.0292, 0.9245, 0.2471], ["H", "2i", 0.0714, 0.9528, 0.6257], ["H", "2i", 0.0972, 0.4434, 0.8225], ["H", "2i", 0.1105, 0.2808, 0.009], ["H", "2i", 0.1592, 0.0472, 0.8085], ["H", "2i", 0.1734, 0.2763, 0.7173], ["H", "2i", 0.1467, 0.6552, 0.1515], ["H", "2i", 0.2144, 0.4111, 0.1765], ["H", "2i", 0.2736, 0.2276, 0.0896], ["H", "2i", 0.2849, 0.8789, 0.3894], ["H", "2i", 0.323, 0.7432, 0.6217], ["H", "2i", 0.3572, 0.5994, 0.461], ["H", "2i", 0.3513, 0.5622, 0.981], ["H", "2i", 0.4075, 0.0401, 0.2035], ["H", "2i", 0.3745, 0.2873, 0.8794], ["H", "2i", 0.4503, 0.6098, 0.6285], ["H", "2i", 0.4581, 0.7922, 0.9414], ["H", "2i", 0.4166, 0.012, 0.8494], ["H", "2i", 0.4238, 0.078, 0.6309], ["H", "2i", 0.4634, 0.3789, 0.7753], ["C", "2i", 0.053, 0.9945, 0.7366], ["C", "2i", 0.0978, 0.3601, 0.7156], ["C", "2i", 0.177, 0.2908, 0.1095], ["C", "2i", 0.2357, 0.8401, 0.9695], ["C", "2i", 0.2654, 0.7029, 0.1774], ["C", "2i", 0.3351, 0.8161, 0.2973], ["C", "2i", 0.3455, 0.6253, 0.5725], ["C", "2i", 0.3756, 0.6709, 0.0717], ["C", "2i", 0.3901, 0.8159, 0.0278], ["C", "2i", 0.4724, 0.9444, 0.1663], ["C", "2i", 0.4933, 0.8605, 0.2737], ["C", "2i", 0.4734, 0.2959, 0.8274], ["O", "2i", 0.014, 0.3845, 0.3939], ["O", "2i", 0.1668, 0.9466, 0.0333], ["O", "2i", 0.1758, 0.738, 0.8462], ["Cl", "2i", 0.2826, 0.2267, 0.4255]], "relaxed_in": "r²SCAN+rVV10", "before_relaxation": {"source": "a measured one from the Crystallography Open Database", "space_group": "P-1", "cell": {"a": 9.368, "b": 9.865, "c": 9.91, "alpha": 109.78, "beta": 96.34, "gamma": 97.2}, "sites": [["Sn", "2i", 0.0258, 0.2074, 0.2258], ["Sn", "2i", 0.1514, 0.4757, 0.5829], ["H", "2i", 0.0046, 0.3163, 0.6972], ["H", "2i", 0.0048, 0.9621, 0.2639], ["H", "2i", 0.0635, 0.9311, 0.6143], ["H", "2i", 0.0969, 0.4521, 0.8244], ["H", "2i", 0.1262, 0.2576, 0.0134], ["H", "2i", 0.1536, 0.0094, 0.7711], ["H", "2i", 0.1706, 0.3195, 0.7448], ["H", "2i", 0.1878, 0.6396, 0.1457], ["H", "2i", 0.2045, 0.3833, 0.1575], ["H", "2i", 0.2556, 0.2311, 0.1106], ["H", "2i", 0.2575, 0.8758, 0.3379], ["H", "2i", 0.3143, 0.7214, 0.6257], ["H", "2i", 0.3433, 0.6072, 0.4816], ["H", "2i", 0.3759, 0.5974, 0.9795], ["H", "2i", 0.3959, 0.0144, 0.2227], ["H", "2i", 0.3971, 0.2657, 0.8446], ["H", "2i", 0.4166, 0.609, 0.6324], ["H", "2i", 0.4492, 0.8368, 0.9706], ["H", "2i", 0.4498, 0.0065, 0.8211], ["H", "2i", 0.4548, 0.0854, 0.6128], ["H", "2i", 0.4953, 0.3524, 0.7702], ["C", "2i", 0.0579, 0.9661, 0.7161], ["C", "2i", 0.0987, 0.3776, 0.7326], ["C", "2i", 0.1728, 0.2796, 0.1114], ["C", "2i", 0.2292, 0.84, 0.983], ["C", "2i", 0.274, 0.705, 0.163], ["C", "2i", 0.317, 0.825, 0.277], ["C", "2i", 0.3306, 0.6233, 0.5803], ["C", "2i", 0.386, 0.688, 0.064], ["C", "2i", 0.3868, 0.832, 0.0427], ["C", "2i", 0.458, 0.943, 0.1877], ["C", "2i", 0.483, 0.865, 0.292], ["C", "2i", 0.4908, 0.277, 0.813], ["O", "2i", 0.0103, 0.3891, 0.3952], ["O", "2i", 0.1483, 0.9379, 0.0327], ["O", "2i", 0.1685, 0.7437, 0.8629], ["Cl", "2i", 0.2719, 0.2513, 0.4416]]}}, "measured": ["Measured at 298 K: a = 9.368 Å, b = 9.865 Å, c = 9.910 Å, α = 109.78°, β = 96.34° and γ = 97.20° (Ren, Acta Crystallographica E, 2011; COD 2230853). The relaxed volume is 6.7% smaller. In the measured cell, the relaxed fractional coordinates put every atom but H within 0.30 Å of its measured place, and every H within 0.54 Å. A measured place of H is often rough, above all where it was found with X-rays, which hardly see H and put it too near the atom that it is bonded to."], "notes_on_the_results": {"notes": ["DFT reaches this structure both by itself and after a learned potential has taken the relaxation's first steps. No distortion of lower symmetry was looked for, except any that an order of spins or orbitals brings, so the crystal may be unstable against one.", "Its volume ends 7% smaller than in the measured structure from which it began. The calculation leaves out thermal and zero-point expansion.", "Through its 4 O and 1 Cl, Sn1 shares edges with 3 Sn. Through its 3 O and 1 Cl, Sn2 shares edges with 3 Sn. That count leaves out C.", "The strongest bonds, judged by their lengths, form separate Sn₄H₄₂C₂₄O₆Cl₂ groups, and the shortest contact between those is H–H at 2.22 Å. Between atoms other than H it is Sn–O at 2.87 Å.", "The formation energy is relative to grey Sn, H₂ molecules, graphite, O₂ molecules and Cl₂ molecules.", "No moments survive from a start with parallel spins.", "The band gap is indirect, from the zone-boundary point k = (0, 0.5, −0.5) to Γ. The least direct gap lies at Γ. Here k is in the reciprocal axes of the conventional cell."]}, "run_times": {"relaxation_and_ground_state": ["The learned potential PET-MAD, first guess at the structure, which DFT may not use (78 atoms): 62 s on 4 vCPUs (AMD EPYC).", "r²SCAN+rVV10 single point, 3 runs (78 atoms): from 13 s to 52 s (both of those: 18 k-points, spin-polarised) on 16 vCPUs, summing to 82 s.", "r²SCAN+rVV10 relaxation, 5 runs (78 atoms): from 13 s (12 k-points, 2 steps) to 1.8 min (18 k-points, 17 steps) on 16 vCPUs (Intel Xeon), summing to 4.1 min.", "r²SCAN+rVV10 single point with band energies, 2 runs (78 atoms, 18 k-points): 37 s (bands at 29 k-points) and 61 s (bands at 69 k-points) on 16 vCPUs.", "r²SCAN+rVV10+SOC single point with band energies (78 atoms, 12 k-points, bands at 14 k-points): 37 s on 16 vCPUs (Intel Xeon).", "Together these used 2.1 vCPU-hours."]}}